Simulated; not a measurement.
{"property": "how strain changes a point defect's energies", "host": "B2 RuAl", "formula": "RuAl", "defect": "a vacancy of Al", "symbol": "v_Al", "method": "Plane-wave PAW DFT, in a supercell of 128 sites with 6×6×6 k-points, Methfessel–Paxton smearing of 0.2 eV and the defect's own symmetry, at 0 K and without vibrations, dispersion or spin–orbit coupling. It started on that site and was rattled and relaxed, and no other site was searched. PBEsol relaxed the atoms to 0.005 eV/Å without strain, and to 0.01 at each strain of the series. r²SCAN and RPBE each moved the atoms again, without strain. Each method has its own lattice and elastic constants, and its cutoff's middle is 390 eV in PBEsol, 450 eV in r²SCAN and 390 eV in RPBE. Each relaxed cell was searched for lower electronic states of that symmetry. A strained one starts from the unstrained structure and magnetic order, so another form may come lower under strain. Dipoles come from the stress less the perfect supercell's, averaged over the defect's own symmetry.", "known_error": "On about 4×4×4 k-points the main method (PBEsol, or RPBE in Fe, Co and Ni) missed 63 measured volumes of solutes and vacancies in elemental metals by just over 25% of their mean size on average, with every clear sign right, which narrowly fails a mark that was set beforehand. It was worst in iron and for both vacancies that were checked, whose contractions came out about twice the measured ones. No compound was checked. The series' departures from straight lines depend on the k-mesh, and are unsure.", "definitions": "Strain and stress are positive in tension. The conventional cell's a lies along x and its b in the plane of x and y, and tensors are listed as xx, yy, zz, yz, xz and xy. The elastic dipole is minus the formation energy's slope in the strain, with the atoms' chemical potentials fixed. The relaxation volume is that energy's slope in the pressure, where 1 Å³ is 6.24 meV/GPa. It's the crystal's change of volume at a fixed number of sites. An atom's listed neighbours are only its nearest, and may leave out bonds that are over about a tenth longer. So these volumes and the series leave out the new site that a vacancy's atom may take elsewhere, which its formation volume and enthalpy would include. Under biaxial strain the crystal is a film on the named plane with a free face, and under uniaxial stress a bar along the named direction with free sides, both by linear elasticity.", "notes": [], "host_crystal": {"space_group": "Pm-3m", "a_b_c_Å": {"PBEsol": [2.976, 2.976, 2.976], "r²SCAN": [2.983, 2.983, 2.983], "RPBE": [3.021, 3.021, 3.021]}, "volume_per_atom_Å3": {"PBEsol": 13.18, "r²SCAN": 13.27, "RPBE": 13.79}, "bulk_modulus_GPa": {"PBEsol": 219, "r²SCAN": 221, "RPBE": 194}, "elastic_constants_in_PBEsol_GPa": {"C11": 337, "C12": 160, "C44": 136}}, "structure_in_PBEsol": {"point_group_within_0.04_Å": "m-3m", "in_words": "A site of Al, which in the perfect crystal has 8 neighbours at a mean 2.58 Å, is empty, with 8 Ru at 2.47 Å from its middle.", "nearest_atoms_Å": ["Ru -1.43 -1.43 -1.43", "Ru -1.43 -1.43 1.43", "Ru 1.43 -1.43 1.43", "Ru -1.43 1.43 -1.43", "Ru 1.43 1.43 -1.43", "Ru -1.43 1.43 1.43", "Ru 1.43 1.43 1.43", "Ru 1.43 -1.43 -1.43"]}, "change_in_the_cell's_moment_μB": {"PBEsol": 0.0, "r²SCAN": 5.3, "RPBE": 0.0}, "elastic_dipole_eV": {"PBEsol": [-8.3, -8.3, -8.3, 0.0, 0.0, 0.0], "r²SCAN": [-6.2, -6.2, -6.2, 0.0, 0.0, 0.0], "RPBE": [-7.2, -7.2, -7.2, 0.0, 0.0, 0.0]}, "relaxation_volume_Å3": {"PBEsol": -6.1, "r²SCAN": -4.5, "RPBE": -5.9}, "slopes_of_the_formation_energy": {"meV_per_%_of_biaxial_strain": {"(0 0 1)": {"PBEsol": 88, "r²SCAN": 67, "RPBE": 76}}, "meV_per_%_of_strain_under_uniaxial_stress": {"[1 0 0]": {"PBEsol": 30, "r²SCAN": 23, "RPBE": 26}}}, "agreement_of_the_methods": "Each of the defect's volumes and slopes has 3 methods. Of the 3 that aren't close to zero, they agree on every sign, and their range is a median 24% of the largest size.", "series_in_PBEsol": {"hydrostatic_pressure": {"volume_change_%": [-1.5, 0.0, 1.5], "pressure_GPa": [3.41, 0.0, -3.17], "defect": {"change_in_formation_energy_meV": [-130, 0, 120], "mean_distance_from_an_empty_site_of_Al_to_its_neighbours_Å": [2.458, 2.472, 2.486]}}, "biaxial_strain_on_(0 0 1)": {"strain_%": [-2.0, -1.0, 0.0, 1.0, 2.0], "stress_GPa": [-7.35, -3.56, 0.0, 3.35, 6.53], "volume_change_per_unit_strain": 1.05, "defect": {"change_in_formation_energy_meV": [-228, -102, 0, 72, 107], "mean_distance_from_an_empty_site_of_Al_to_its_neighbours_Å": [2.453, 2.461, 2.472, 2.485, 2.499]}}, "uniaxial_stress_along_[1 0 0]": {"strain_%": [-1.0, 0.0, 1.0], "stress_GPa": [-2.4, 0.0, 2.28], "volume_change_per_unit_strain": 0.36, "defect": {"change_in_formation_energy_meV": [-36, 0, 24], "mean_distance_from_an_empty_site_of_Al_to_its_neighbours_Å": [2.468, 2.472, 2.474]}}}, "run_times": ["PBEsol relaxation, in the DFT code (127 atoms): 22 s on 32 vCPUs (AMD EPYC).", "PBEsol relaxation and search for lower states of the perfect supercell, in the DFT code (128 atoms): 69 s on 32 vCPUs (AMD EPYC).", "PBEsol relaxation and search for lower states, in the DFT code (127 atoms): 190 s on 32 vCPUs (AMD EPYC).", "PBEsol relaxations and searches for lower states under strain of the perfect supercell, in the DFT code, 3 runs (128 atoms): 167 to 805 s each on 32 vCPUs (AMD EPYC).", "PBEsol relaxations and searches for lower states under strain, in the DFT code, 3 runs (127 atoms): 334 to 912 s each on 32 vCPUs (AMD EPYC).", "r²SCAN relaxation and search for lower states of the perfect supercell, in the DFT code (128 atoms): 114 s on 32 vCPUs (AMD EPYC).", "r²SCAN relaxation and search for lower states, in the DFT code (127 atoms): 465 s on 32 vCPUs (AMD EPYC).", "RPBE relaxation and search for lower states of the perfect supercell, in the DFT code (128 atoms): 80 s on 32 vCPUs (AMD EPYC).", "RPBE relaxation and search for lower states, in the DFT code (127 atoms): 234 s on 32 vCPUs (AMD EPYC)."]}